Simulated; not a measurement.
{"formula": "ScInCrCl6", "space_group": "C2", "property": "relaxed structure and formation energy", "method": {"name": "r²SCAN+U+rVV10 (U = 1 eV on Cr)", "program": "dft", "known_error": "On oxides and halides with a U in our tests, it missed measured formation enthalpies by 0.03 eV per atom and volumes by 2% on average. Its competing phases and elements may have used any of our builds. Put on one zero, their energies agreed within 0.13 meV per atom in nine of ten, but about one magnetic run in fifty ended in another state."}, "notes": ["A learned potential took the relaxation's first steps, and DFT finished it. No distortion of lower symmetry was looked for, except any that an order of spins or orbitals brings, so the crystal may be unstable against one.", "The hull is built from a list of measured and predicted phases of these elements, in the same method. Most of those were relaxed by a learned potential and then loosely by DFT, which in a few left the potential's cell as it was.", "The energies of the metals with a U, and of O₂, F₂ and Cl₂, each have a shift that is fitted to measured formation enthalpies.", "A label such as Cl1 counts that element's sites, in the structure's order.", "Our list of phases has no other structure of this formula, so none was compared.", "In our tests on five chlorides and bromides, the gap in r²SCAN with a U was up to 1.5 eV too narrow.", "r²SCAN+U+rVV10 can choose the wrong magnetic order, or give one to a crystal that really has none."], "caution": "Some of these results are doubtful; see the notes after them.", "structure": {"cell": {"a": 6.696, "b": 10.919, "c": 6.802, "beta": 92.97}, "sites": [["Sc", "2a", 0, 0, 0], ["In", "2b", 0, 0.6694, 0.5], ["Cr", "2a", 0, 0.3389, 0], ["Cl", "4c", 0.1231, 0.1777, 0.2126], ["Cl", "4c", 0.1728, 0.8606, 0.2315], ["Cl", "4c", 0.1877, 0.491, 0.1906]], "relaxed_in": "r²SCAN+U+rVV10 (U = 1 eV on Cr)", "before_relaxation": {"source": "a calculated one from the Alexandria database", "space_group": "C2", "cell": {"a": 6.792, "b": 11.012, "c": 7.077, "beta": 93.04}, "sites": [["Sc", "2a", 0, 0, 0], ["In", "2b", 0, 0.6751, 0.5], ["Cr", "2a", 0, 0.3396, 0], ["Cl", "4c", 0.1224, 0.1799, 0.2028], ["Cl", "4c", 0.1687, 0.8625, 0.2257], ["Cl", "4c", 0.1855, 0.4901, 0.1813]]}}, "values": {"formation_energy_eV_per_atom": -1.717, "energy_above_hull_meV_per_atom": 24, "band_gap_eV": 1.51, "gap_is_direct": false, "least_direct_gap_eV": 1.58, "density_g_per_cm3": 2.84, "volume_Å3_per_atom": 27.6, "magnetic_order": "ferromagnetic", "kind_of_order_is_decided_in_this_method": false, "net_moment_μB_per_formula_unit": 4.0, "dimensions_of_bonding": 3, "is_polar": true, "nearest_neighbours_Å": {"Cr–Cl": 2.4, "Sc–Cl": 2.44, "In–Cl": 3.04}, "neighbours": {"Sc": "6 Cl (2 at 2.44, 2 at 2.52 and 2 at 2.53 Å) [ScCl₆ octahedron, angles 80 to 103°]", "In": "6 Cl (2 at 3.04, 2 at 3.11 and 2 at 3.17 Å) [InCl₆ octahedron, angles 81 to 104°]", "Cr": "6 Cl (2 at 2.40, 2 at 2.42 and 2 at 2.77 Å) [CrCl₆ octahedron, uneven bonds, angles 81 to 99°]", "Cl1": "1 Cr at 2.40 Å, 1 Sc at 2.53 Å (Cr–Cl–Sc 97°) and 1 In at 3.11 Å", "Cl2": "1 Sc at 2.44 Å, 1 Cr at 2.77 Å and 1 In at 3.04 Å", "Cl3": "1 Cr at 2.42 Å, 1 Sc at 2.52 Å (Cr–Cl–Sc 100°) and 1 In at 3.17 Å"}, "shortest_distances_of_other_pairs_Å": {"Sc–Cr": 3.7}, "lowest_mixture_of_other_formulas": [{"formula": "ScIn3Cl6", "space_group": "C2/c", "share_of_atoms": 0.37, "formation_energy_eV_per_atom": -1.547, "structure_is_by_analogy": true}, {"formula": "CrCl2", "space_group": "Pnnm", "share_of_atoms": 0.333, "formation_energy_eV_per_atom": -1.346, "structure_is_from": "the Materials Project"}, {"formula": "ScCl3", "space_group": "R-3", "share_of_atoms": 0.296, "formation_energy_eV_per_atom": -2.426, "structure_is_from": "the Materials Project"}], "energy_above_that_mixture_meV_per_atom": 24}, "notes_on_the_results": {"notes": ["The lowest orders that were compared lie within 1 meV per magnetic atom of each other, so in this method the crystal would order only below about 10 K, if at all, unless other pairs of spins couple more strongly.", "Through its 6 Cl, Sc shares edges with 3 Cr, and corners with 6 In. Through its 6 Cl, In shares corners with 6 Sc and 6 Cr. Through its 6 Cl, Cr shares edges with 3 Sc, and corners with 6 In.", "The formation energy is relative to hcp Sc (ferromagnetic in r²SCAN+rVV10, unlike the real metal; the moments lower that metal by about 40 meV per Sc atom), fcc In, Cr's fitted energy and Cl₂'s fitted energy.", "The magnetic order is undecided, since the lowest states are too close to rank with confidence.", "The gap depends on the order: in r²SCAN+U+rVV10 and on the same k-points, another state, with opposed spins and no net moment, has a gap that is 0.10 eV wider.", "Occupations of the d shells' natural orbitals, out of 1 for each spin, with U = 1 eV on Cr: Cr, majority 0.99 × 3, 0.98, 0.27 and minority 0.17, 0.09, 0.05, 0.04 × 2.", "The electrons with a U may settle in several states, and this is the lowest that a search found in this cell.", "The band gap is indirect, from a point near k = (0.28, 0, −0.39) to a point near k = (0.26, 0.95, −0.41). Both edges of the gap belong to the majority spin. The least direct gap within one spin lies at a point near k = (0.36, 0, −0.31). Here k is in the reciprocal axes of the conventional cell."]}, "run_times": {"relaxation_and_ground_state": ["The learned potential PET-OMat, first guess at the structure, which DFT may not use (9 atoms): 7 s on 4 vCPUs (Intel Xeon).", "r²SCAN+U+rVV10 single point, 8 runs (9 atoms, spin-polarised): from 11 s (3×3×3 k-mesh, light settings) to 30 s (4×4×4 k-mesh, light settings) on 4 vCPUs (Intel Xeon), summing to 2.8 min.", "r²SCAN+U+rVV10 single point, 5 runs (18 atoms, spin-polarised, light settings): from 9 s to 24 s (both of those: 24 k-points) on 16 vCPUs, summing to 78 s.", "r²SCAN+U+rVV10 search for the lowest filling of the orbitals, 2 runs (9 atoms, 12 k-points, spin-polarised, light settings): 19 to 23 s each on 4 vCPUs (Intel Xeon).", "r²SCAN+U+rVV10 relaxation, 4 runs (spin-polarised): from 19 s (9 atoms, 180 k-points, 2 steps) to 40 s (18 atoms, 96 k-points, 2 steps) on 16 vCPUs (Intel Xeon), summing to 1.9 min.", "r²SCAN+U+rVV10 single point with band energies, 3 runs (9 atoms, 192 k-points, spin-polarised): from 23 s (bands at 26 k-points) to 46 s (bands at 90 k-points) on 16 vCPUs (Intel Xeon), summing to 1.8 min.", "Together these used 95 vCPU-minutes."]}}